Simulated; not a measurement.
{"material": "amorphous Ta₀.₇In₀.₃O₂.₂ on 4H-SiC", "family": "amorphous insulators on GaN and silicon carbide", "design": {"channel": "4H-SiC", "host": "Ta", "guest": "In", "share": 0.3, "nitrogen": 0}, "what": "one cell of amorphous Ta₀.₇In₀.₃O₂.₂", "formula": "In9Ta21O66", "method": "Quenched from the melt with the learned potential PET-MAD, which also gave the vibrations, and relaxed with its cell in r²SCAN (our DFT code). The gap with vibrations is from one snapshot, so its difference from the gap at rest is noisy. A gap is at Γ. It passes over one filled level for every 20 anions, and up to as many empty ones that are spread over fewer than ten atoms. The optical permittivity is from r²SCAN in VASP.", "check_against_measurements": {"summary": "Barriers for holes were compared with 18 photoemission values from three groups, mostly of simple oxides on GaN. A change of insulator within one group's values was 0.63 eV off, against 1.03 eV for predicting no change, but among the metal oxides alone it was hardly better than predicting no change. Barriers for electrons failed the same check (1.6 eV off, no better than no change), and oxynitrides, the interface's own dipole and the other properties are unchecked.", "properties": {"barrier for holes": {"bar": "missed, with an error in a change of 0.63 eV, where 0.5 was allowed and predicting no change gives 1.03", "least_change_taken_as_resolved": "0.65 eV"}}, "failed": {"barrier for electrons": "an error in a change of 1.63 eV, against a bar of 0.50 and 1.60 for predicting no change"}}, "known_limit": "Against 12 measured cases on GaN and SiC, ten of this method's conduction edges were within about 0.8 eV, as often high as low. MgO's was about 3 eV too low, and that of an oxide of Al and Ti 1.5 eV too high. So a change in the barrier for electrons between insulators was no better than predicting none.", "caveats": ["By our own rule, a cell is partly crystallised if its cations' strongest Bragg peak is over half a perfect crystal's. Glassy ones have 0.15 to 0.4 of it, and some lie between.", "The hybrid's gaps of these glasses can miss those of real films by about 2 eV either way. Silica's is 9.9 eV against a measured 8.9 (Afanas'ev and Stesmans, 2000), and MgO's barriers on GaN are 2.3 eV for holes and 0.1 for electrons, against a measured 1.2 and 2.8 (Supardan and colleagues, 2019)."], "quench_ps": 14.4, "partly_crystallised": false, "density_g_cm3": 6.862, "optical_permittivity_zz": 3.98, "gap_ev": {"r2scan": 3.721, "hse06": 4.81, "dielectric_dependent_pbe0": 5.578, "dielectric_dependent_pbe0_with_vibrations": 5.261}, "cations": {"In": {"anions_around": 5.111, "median_bond_angstrom": 2.118}, "Ta": {"anions_around": 5.667, "median_bond_angstrom": 1.966}}, "largest_force_left_ev_angstrom": 0.029, "structure_from_learned_potential": {"lattice_angstrom": [[11.44, 0.0, 0.0], [0.0, 11.44, 0.0], [0.0, 0.0, 11.44]], "sites_fractional": [["O", 0.0942, 0.9109, 0.4357], ["O", 0.1735, 0.9718, 0.9138], ["In", 0.3112, 0.3103, 0.1087], ["In", 0.9368, 0.6238, 0.8216], ["O", 0.242, 0.0811, 0.6602], ["O", 0.5972, 0.8475, 0.891], ["O", 0.3629, 0.8772, 0.7848], ["O", 0.8049, 0.7472, 0.8449], ["Ta", 0.3307, 0.5725, 0.9576], ["In", 0.3554, 0.2716, 0.8305], ["O", 0.3685, 0.4767, 0.5462], ["Ta", 0.8195, 0.6693, 0.5152], ["O", 0.4802, 0.2328, 0.1002], ["In", 0.4758, 0.7709, 0.3807], ["O", 0.4264, 0.2295, 0.6645], ["O", 0.3081, 0.826, 0.3572], ["Ta", 0.8748, 0.1943, 0.681], ["O", 0.3523, 0.5836, 0.7793], ["O", 0.9699, 0.3196, 0.6224], ["O", 0.6252, 0.1225, 0.2542], ["Ta", 0.2894, 0.206, 0.5627], ["O", 0.7838, 0.0529, 0.6488], ["O", 0.9999, 0.082, 0.6292], ["Ta", 0.1013, 0.4175, 0.6385], ["Ta", 0.532, 0.6263, 0.1341], ["O", 0.9256, 0.3523, 0.0426], ["In", 0.0894, 0.6747, 0.0527], ["O", 0.2715, 0.74, 0.957], ["O", 0.9308, 0.5886, 0.0138], ["O", 0.3711, 0.4098, 0.9536], ["O", 0.9506, 0.6796, 0.4245], ["O", 0.8585, 0.598, 0.65], ["In", 0.1521, 0.087, 0.0536], ["Ta", 0.0895, 0.5941, 0.3583], ["Ta", 0.6665, 0.4571, 0.3211], ["O", 0.8042, 0.4929, 0.2173], ["O", 0.7172, 0.1083, 0.9868], ["Ta", 0.791, 0.158, 0.3364], ["O", 0.6408, 0.1365, 0.4774], ["O", 0.4987, 0.6463, 0.967], ["Ta", 0.6639, 0.6903, 0.8918], ["Ta", 0.86, 0.1967, 0.0184], ["Ta", 0.2222, 0.955, 0.3243], ["Ta", 0.5888, 0.2153, 0.9862], ["O", 0.0991, 0.5347, 0.5276], ["O", 0.1407, 0.8617, 0.6792], ["O", 0.9808, 0.0971, 0.0073], ["O", 0.4937, 0.0889, 0.8906], ["O", 0.2287, 0.3201, 0.6973], ["O", 0.0576, 0.4995, 0.7678], ["O", 0.7113, 0.3307, 0.0193], ["O", 0.7667, 0.5181, 0.8794], ["O", 0.1789, 0.3088, 0.488], ["O", 0.7151, 0.5745, 0.433], ["Ta", 0.6956, 0.9753, 0.5373], ["In", 0.0877, 0.2772, 0.331], ["O", 0.5007, 0.5911, 0.3281], ["O", 0.4672, 0.7023, 0.5515], ["Ta", 0.5047, 0.9498, 0.8068], ["O", 0.5356, 0.3885, 0.4066], ["O", 0.551, 0.9367, 0.4232], ["O", 0.051, 0.4524, 0.3], ["O", 0.419, 0.1911, 0.4499], ["O", 0.3251, 0.3754, 0.2777], ["O", 0.2614, 0.204, 0.9671], ["O", 0.7339, 0.2836, 0.652], ["O", 0.1575, 0.9529, 0.1787], ["O", 0.0848, 0.6908, 0.2263], ["O", 0.1799, 0.5306, 0.9987], ["O", 0.9403, 0.1922, 0.3928], ["O", 0.8407, 0.1674, 0.183], ["O", 0.5689, 0.4487, 0.64], ["O", 0.2559, 0.5928, 0.3687], ["O", 0.6936, 0.6327, 0.0531], ["O", 0.2156, 0.0829, 0.4506], ["Ta", 0.1209, 0.9895, 0.579], ["Ta", 0.8171, 0.4789, 0.0553], ["O", 0.1693, 0.214, 0.1879], ["O", 0.5676, 0.9685, 0.6587], ["O", 0.0612, 0.7471, 0.8824], ["Ta", 0.2002, 0.8386, 0.8415], ["O", 0.5927, 0.632, 0.7539], ["Ta", 0.3806, 0.4848, 0.3794], ["Ta", 0.4596, 0.5793, 0.6546], ["O", 0.8757, 0.2183, 0.8364], ["In", 0.6804, 0.41, 0.7748], ["O", 0.553, 0.3046, 0.8512], ["O", 0.5414, 0.7696, 0.2082], ["O", 0.5874, 0.4686, 0.1759], ["O", 0.7423, 0.3189, 0.3623], ["In", 0.567, 0.2841, 0.5573], ["O", 0.371, 0.036, 0.2754], ["O", 0.7934, 0.0014, 0.4033], ["O", 0.3721, 0.5807, 0.1254], ["Ta", 0.5064, 0.0822, 0.3523], ["O", 0.7454, 0.8132, 0.5459]]}, "structure_after_r2scan": {"lattice_angstrom": [[11.525, 0.044, 0.447], [0.044, 11.641, 0.187], [0.447, 0.187, 10.643]], "sites_fractional": [["O", 0.082, 0.9284, 0.4483], ["O", 0.1392, 0.9436, 0.93], ["In", 0.3138, 0.2896, 0.1224], ["In", 0.9549, 0.5973, 0.7968], ["O", 0.2276, 0.0882, 0.6868], ["O", 0.6158, 0.8433, 0.8523], ["O", 0.3641, 0.8842, 0.8189], ["O", 0.8134, 0.7181, 0.761], ["Ta", 0.334, 0.5684, 0.9835], ["In", 0.3963, 0.2897, 0.8295], ["O", 0.37, 0.5095, 0.5282], ["Ta", 0.7856, 0.6547, 0.5779], ["O", 0.4792, 0.2057, 0.1533], ["In", 0.4664, 0.7957, 0.3843], ["O", 0.4377, 0.2036, 0.6632], ["O", 0.2915, 0.8192, 0.3645], ["Ta", 0.8678, 0.1996, 0.6302], ["O", 0.3509, 0.5876, 0.7918], ["O", 0.9874, 0.3178, 0.6103], ["O", 0.6558, 0.1164, 0.2062], ["Ta", 0.2952, 0.1986, 0.5711], ["O", 0.7727, 0.0624, 0.6173], ["O", 0.9875, 0.0778, 0.6586], ["Ta", 0.1158, 0.4039, 0.6499], ["Ta", 0.5482, 0.6614, 0.1301], ["O", 0.9213, 0.3691, 0.0223], ["In", 0.0656, 0.6426, 0.057], ["O", 0.2598, 0.7238, 0.9864], ["O", 0.907, 0.5902, 0.9929], ["O", 0.3849, 0.4102, 0.971], ["O", 0.9277, 0.6663, 0.4853], ["O", 0.8336, 0.52, 0.6739], ["In", 0.1535, 0.0917, 0.0399], ["Ta", 0.0664, 0.5914, 0.3859], ["Ta", 0.6736, 0.4758, 0.3258], ["O", 0.8214, 0.5163, 0.2255], ["O", 0.751, 0.1049, 0.9773], ["Ta", 0.7864, 0.1622, 0.3133], ["O", 0.63, 0.1424, 0.4394], ["O", 0.5051, 0.6496, 0.9556], ["Ta", 0.671, 0.6868, 0.8654], ["Ta", 0.878, 0.2156, 0.9806], ["Ta", 0.22, 0.9551, 0.3274], ["Ta", 0.6117, 0.1862, 0.0204], ["O", 0.106, 0.5451, 0.5658], ["O", 0.1617, 0.8571, 0.6815], ["O", 0.0173, 0.1488, 0.9435], ["O", 0.5228, 0.0658, 0.9324], ["O", 0.258, 0.3268, 0.7], ["O", 0.0614, 0.4538, 0.8044], ["O", 0.7161, 0.3135, 0.0497], ["O", 0.7158, 0.5172, 0.9042], ["O", 0.1863, 0.2999, 0.4931], ["O", 0.7037, 0.5672, 0.4668], ["Ta", 0.6864, 0.9709, 0.5144], ["In", 0.0688, 0.2747, 0.3538], ["O", 0.523, 0.6164, 0.3228], ["O", 0.4592, 0.7215, 0.5627], ["Ta", 0.5082, 0.9538, 0.8143], ["O", 0.5278, 0.4044, 0.3887], ["O", 0.5536, 0.952, 0.3967], ["O", 0.0295, 0.4484, 0.343], ["O", 0.4157, 0.1948, 0.4285], ["O", 0.3226, 0.381, 0.2809], ["O", 0.2949, 0.19, 0.9668], ["O", 0.7309, 0.2944, 0.6039], ["O", 0.1572, 0.9603, 0.1766], ["O", 0.0457, 0.6802, 0.2404], ["O", 0.1887, 0.5133, 0.0421], ["O", 0.9094, 0.1977, 0.4328], ["O", 0.8829, 0.1731, 0.168], ["O", 0.5343, 0.4275, 0.6745], ["O", 0.2336, 0.5895, 0.3564], ["O", 0.6971, 0.6993, 0.0411], ["O", 0.2221, 0.0766, 0.4638], ["Ta", 0.1171, 0.9941, 0.6014], ["Ta", 0.7981, 0.4741, 0.0596], ["O", 0.1574, 0.2088, 0.1993], ["O", 0.5539, 0.989, 0.6488], ["O", 0.0744, 0.7114, 0.8665], ["Ta", 0.2032, 0.8242, 0.854], ["O", 0.6134, 0.6316, 0.7099], ["Ta", 0.3771, 0.5106, 0.344], ["Ta", 0.4563, 0.5808, 0.6502], ["O", 0.8408, 0.2551, 0.8031], ["In", 0.6969, 0.3973, 0.7638], ["O", 0.5781, 0.2796, 0.8754], ["O", 0.5125, 0.8036, 0.188], ["O", 0.6265, 0.5016, 0.1545], ["O", 0.7355, 0.3258, 0.3342], ["In", 0.5634, 0.2876, 0.5387], ["O", 0.3727, 0.0244, 0.2718], ["O", 0.7945, 0.0047, 0.3726], ["O", 0.3932, 0.5768, 0.1527], ["Ta", 0.5052, 0.1024, 0.311], ["O", 0.724, 0.8141, 0.5445]]}, "run_times": ["r²SCAN and HSE06 on the channel's crystal in our DFT code (8 atoms): 8 s on 16 vCPUs (Intel Xeon).", "melt, quench and vibrations of the glass with PET-MAD, 6 runs (96 atoms): 2,368 to 2,606 s each on 4 vCPUs (AMD EPYC).", "r²SCAN relaxation of the glass in our DFT code, 6 runs (96 atoms): 243 to 528 s each on 16 vCPUs (AMD EPYC).", "levels of the glass in our DFT code, once with HSE06 and twice with dielectric-dependent PBE0, 6 runs (96 atoms): 219 to 619 s each on 16 vCPUs (AMD EPYC, Intel Xeon).", "melt and quench of the insulator on the channel with PET-MAD, 10 runs (276 atoms): 1,402 to 4,971 s each on 16 vCPUs (AMD EPYC, Intel Xeon).", "r²SCAN relaxation of the stack in our DFT code, 10 runs (372 atoms): 168 to 1,017 s each on 16 vCPUs (AMD EPYC, Intel Xeon)."]}